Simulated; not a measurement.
{"formula": "UPuN2", "space_group": "R-3m", "property": "orbital make-up of the electronic states", "method": {"name": "r²SCAN, with Löwdin's projections of the states", "program": "our DFT code", "known_error": "In our tests on 61 crystals, our DFT code and VASP agreed within 0.05 eV on a centre and 1 point on a share nine times in ten, but another choice of orbitals often changes a share by 10 to 60% of itself, and typically moves a centre by 0.1 eV, or by 0.3 for an early metal's d and 0.7 for a metal's p."}, "notes": ["Our DFT code projects the states on free atoms' orbitals, made orthogonal by Löwdin's method, and our own script averages over energy, so counts and shares are approximate.", "A shell's centre is the mean energy of the middle 80% of its filled states, over all its element's atoms, and its marks are the means around their 10% and 90% points. Its count includes its share of the bonds, so a formally empty shell has one too.", "What a shell has below the lowest energy that is counted, as in the 2s bands of N, O and F, is left out, so its count can be short.", "Energies are from the Fermi level, and states are counted down to −12 eV. A shell may have gaps between its marks, so its centre is a mean and needn't be a level. Weight in a distant band can pull a mark far out, and the centre too.", "In reality the 5f states of U and Pu are much changed by spin–orbit coupling and by correlation, which are left out, so their figures are only a rough guide.", "Densities of states are of both spins, and are converged to about 5%, except beside narrow peaks and in dips. Those at the Fermi level are averaged over about 0.1 eV, so beside a steep edge they take in its tail.", "The rest of the states lies in shells that aren't named, such as most elements' outer s, or in no orbital, as between the atoms. Most metals' empty p shells aren't projected on, so their neighbours' counts and shares take in part of that weight.", "The d shells of U and Pu are wide enough to take in part of the neighbours' states, so their weight in the filled states and at the Fermi level can be too high.", "The remaining notes are on the crystal's structure and ground state.", "A partly filled 5f shell has several states in r²SCAN, and a calculation can end in one that is up to 0.1 eV per atom above the lowest, with another gap and another ranking of the magnetic orders. In our tests, r²SCAN's volumes for metals with moments on uranium, plutonium or americium ran from 6% too small to 15% too large. In our tests against measurement, r²SCAN bound U₂N₃ too strongly, by 0.12 to 0.15 eV per atom, though it had UN's formation energy right.", "The ground state's moments on uranium and plutonium are the spins alone, without the orbital moments that spin–orbit coupling brings. The real moments on uranium and plutonium, and their order, may be quite different, and in many such metals they vanish.", "r²SCAN can give a metal moments that are too large, or that the real one lacks, and can choose the wrong order."], "caution": "The crystal's structure or ground state is in some doubt; see the notes after the results.", "structure": {"cell": {"a": 3.456, "c": 17.334}, "sites": [["U", "3a", 0, 0, 0], ["Pu", "3b", 0, 0, 0.5], ["N", "6c", 0, 0, 0.2571]], "relaxed_in": "r²SCAN", "starting_structure": "a calculated one from the Materials Project"}, "values": {"filled_shells": {"U 6d": {"electrons_per_atom": 1.9, "centre_eV": -3.2, "lower_mark_eV": -5.1, "upper_mark_eV": -0.6}, "U 5f": {"electrons_per_atom": 2.7, "centre_eV": -1.04, "lower_mark_eV": -3.7, "upper_mark_eV": -0.1}, "Pu 6d": {"electrons_per_atom": 1.7, "centre_eV": -2.57, "lower_mark_eV": -4.9, "upper_mark_eV": -0.4}, "Pu 5f": {"electrons_per_atom": 5.2, "centre_eV": -1.08, "lower_mark_eV": -2.4, "upper_mark_eV": -0.3}, "N 2p": {"electrons_per_atom": 3.7, "centre_eV": -3.58, "lower_mark_eV": -4.9, "upper_mark_eV": -2.2}}, "states_at_the_fermi_level_per_eV_per_atom": 1.09, "mean_states_per_eV_per_atom_in_ranges_from_the_fermi_level": {"−1.5 to 0 eV": 1.27, "−0.3 to 0 eV": 1.67, "0 to 0.3 eV": 0.5, "0 to 1.5 eV": 1.43}, "shares_at_the_fermi_level_percent": {"U 5f": 50, "Pu 5f": 35, "Pu 6d": 7, "U 6d": 5, "N 2p": 1, "the rest": 2}, "states_at_the_fermi_level_per_eV_per_atom_of_its_element": {"U 6d": 0.2, "U 5f": 2.16, "Pu 6d": 0.31, "Pu 5f": 1.54, "N 2p": 0.026}}, "ground_state": {"method": "r²SCAN", "program": "our DFT code", "energy_above_hull_meV_per_atom": 0, "magnetic_order": "ferrimagnetic"}, "notes_on_the_results": {"notes": ["Within 1.5 eV of the Fermi level the density of states, per eV and atom and averaged over about 0.1 eV, is highest (3.15) at +1.35 eV. Within 1.5 eV of the Fermi level it is lowest (0.37) at +0.30 eV.", "The remaining notes are on the crystal's structure and ground state.", "DFT can miss strong correlation in the 5f bands of uranium and plutonium, so the real states at the Fermi level may be quite different."]}, "run_times": {"this_property": ["Our DFT code, r²SCAN single point with density of states (4 atoms, 12×12×12 k-mesh, 22×22×22 k-mesh for the density of states, spin-polarised): 44 s on 16 vCPUs (Intel Xeon)."]}}